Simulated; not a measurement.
{"formula": "Ba4GeBr3", "space_group": "P2/c", "property": "relaxed structure and formation energy", "method": {"name": "r²SCAN+rVV10", "program": "dft"}, "notes": ["A learned potential took the relaxation's first steps, and DFT finished it. No distortion of lower symmetry was looked for, except any that an order of spins or orbitals brings, so the crystal may be unstable against one.", "The hull is built from a list of measured and predicted phases of these elements, in the same method. Most of those were relaxed by a learned potential and then loosely by DFT, which in a few left the potential's cell as it was.", "The states at the Fermi level are averaged over about 0.1 eV.", "A label such as Ba1 counts that element's sites, in the structure's order.", "The formation energy is relative to bcc Ba, diamond Ge and solid Br₂.", "Our list of phases has no other structure of this formula, so none was compared."], "values": {"formation_energy_eV_per_atom": -1.698, "energy_above_hull_meV_per_atom": 0, "cohesive_energy_eV_per_atom": 3.87, "band_gap_eV": 0.0, "states_at_fermi_level_per_eV_per_atom": 0.35, "unenhanced_sommerfeld_coefficient_mJ_per_K2_per_mol_of_atoms": 0.83, "density_g_per_cm3": 4.77, "volume_Å3_per_atom": 37.49, "magnetic_order": "none", "dimensions_of_bonding": 3, "is_polar": false, "nearest_neighbours_Å": {"Ba–Ge": 3.14, "Ba–Br": 3.31}, "neighbours": {"Ba1": "2 Ge at 3.23 and 3.29 Å and 4 Br at 3.38 to 3.51 Å", "Ba2": "1 Ge at 3.14 Å and 5 Br at 3.31 to 3.47 Å", "Ge": "6 Ba (2 at 3.14, 2 at 3.23 and 2 at 3.29 Å) [octahedron, angles 84 to 94°]", "Br1": "6 Ba (2 at 3.33, 2 at 3.37 and 2 at 3.39 Å)", "Br2": "6 Ba (2 at 3.33, 2 at 3.47 and 2 at 3.51 Å)", "Br3": "6 Ba (2 at 3.31, 2 at 3.38 and 2 at 3.47 Å)"}, "lowest_mixture_of_other_formulas": [{"formula": "Ba3GeBr2", "space_group": "Fddd", "share_of_atoms": 0.75, "formation_energy_eV_per_atom": -1.623, "structure_is_by_analogy": true}, {"formula": "BaBr2", "space_group": "Pnma", "share_of_atoms": 0.188, "formation_energy_eV_per_atom": -2.556, "structure_is_from": "the Materials Project"}, {"formula": "Ba", "share_of_atoms": 0.062}], "energy_above_that_mixture_meV_per_atom": -2}, "structure": {"cell": {"a": 8.135, "b": 9.47, "c": 8.254, "beta": 109.37}, "sites": [["Ba", "4g", 0.2338, 0.1119, 0.0018], ["Ba", "4g", 0.239, 0.367, 0.4862], ["Ge", "2e", 0, 0.136, 0.25], ["Br", "2e", 0, 0.6262, 0.25], ["Br", "2f", 0.5, 0.3781, 0.25], ["Br", "2f", 0.5, 0.864, 0.25]], "relaxed_in": "r²SCAN+rVV10", "before_relaxation": {"source": "a calculated one from the Alexandria database", "space_group": "P2/c", "cell": {"a": 8.331, "b": 9.648, "c": 8.367, "beta": 109.35}, "sites": [["Ba", "4g", 0.2298, 0.111, 0.0016], ["Ba", "4g", 0.2367, 0.3623, 0.4833], ["Ge", "2e", 0, 0.1327, 0.25], ["Br", "2e", 0, 0.6234, 0.25], ["Br", "2f", 0.5, 0.3796, 0.25], ["Br", "2f", 0.5, 0.8648, 0.25]]}}, "notes_on_the_results": {"notes": ["Through its 4 Br, Ba1 shares edges with 5 Ba, and corners with 10 Ba (Ba–Br–Ba 85 to 178°). Through its 5 Br, Ba2 shares edges with 8 Ba, and corners with 9 Ba (Ba–Br–Ba 85 to 178°). That count leaves out Ge.", "The relaxed crystal is itself among the listed phases, one from Alexandria.", "No moments survive from a start with parallel spins."], "on_the_method": {"known_error": "On compounds with a large volume per atom in our tests, it missed measured formation enthalpies by 0.06 eV per atom and volumes by 1.7% on average. Its competing phases and elements may have used any of our builds. Put on one zero, their energies agreed within 0.13 meV per atom in nine of ten, but about one magnetic run in fifty ended in another state."}}, "run_times": {"relaxation_and_ground_state": ["The learned potential PET-MAD, first guess at the structure, which DFT may not use (16 atoms): 14 s on 4 vCPUs (AMD EPYC).", "r²SCAN+rVV10 single point (16 atoms, 16 k-points, spin-polarised): 30 s on 4 vCPUs (AMD EPYC).", "r²SCAN+rVV10 single point, 2 runs (16 atoms, 60 k-points, light settings): 7 s and 12 s (spin-polarised) on 16 vCPUs.", "r²SCAN+rVV10 relaxation, 2 runs (16 atoms): 20 s (60 k-points, 6 steps) and 26 s (144 k-points, 4 steps) on 16 vCPUs (AMD EPYC).", "r²SCAN+rVV10 single point with band energies (16 atoms, 72 k-points, bands at 120 k-points): 29 s on 16 vCPUs (Intel Xeon).", "Together these used 28 vCPU-minutes."]}}